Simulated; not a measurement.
{"formula": "LiNbO3", "space_group": "R3c", "property": "relaxed structure and ground state", "method": {"name": "PBEsol", "program": "dft", "in_general": "The crystal is relaxed with density functional theory in a plane-wave PAW code, using PBEsol, a GGA functional, with spin. DFT starts from a learned potential's guess (PET-MAD or PET-OMat) where that lies near the starting structure, and from the starting structure too where the guess goes far. A few collinear magnetic orders are tried wherever a moment survives, and the relaxation keeps the starting symmetry unless such an order lowers it. All this is at 0 K, for perfectly ordered crystals, without zero-point energy, spin–orbit coupling, a Hubbard U or long-range dispersion forces."}, "structure": {"cell": {"a": 5.134, "c": 13.825}, "sites": [["Li", "6a", 0, 0, 0], ["Nb", "6a", 0, 0, 0.2175], ["O", "18b", 0.0467, 0.3441, 0.2818]], "relaxed_in": "PBEsol", "starting_structure": "a measured one from the Crystallography Open Database", "before_relaxation": {"space_group": "R3c", "cell": {"a": 5.151, "c": 13.865}, "sites": [["Li", "6a", 0, 0, 0], ["Nb", "6a", 0, 0, 0.2171], ["O", "18b", 0.0478, 0.3428, 0.2812]]}}, "values": {"volume_Å3_per_atom": 10.52, "density_g_per_cm3": 4.67, "formation_energy_eV_per_atom": -2.626, "band_gap_eV": 3.5, "least_direct_gap_eV": 3.53, "magnetic_order": "none"}, "measured": ["Measured at 300 K: a = 5.151 Å and c = 13.865 Å (Boysen and Altorfer, Acta Crystallographica B, 1994; COD 2101175). The relaxed volume is 0.9% smaller. In the measured cell, the relaxed fractional coordinates put every atom within 0.02 Å of its measured place."], "notes_on_the_results": {"notes": ["Relaxed LiNbO₃: space group R3c, 10 atoms in the primitive cell, 10.52 Å³ per atom, 4.67 g/cm³", "Neighbours: Li has 6 O (3 at 2.05 and 3 at 2.24 Å) [LiO₆ octahedron, angles 75 to 109°]. Nb has 6 O (3 at 1.88 and 3 at 2.12 Å) [NbO₆ octahedron, uneven bonds, angles 80 to 100°]. O has 2 Nb at 1.88 and 2.12 Å and 2 Li at 2.05 and 2.24 Å. The shortest Li–Nb distance is 3.01 Å, Li–Li 3.75 Å and Nb–Nb 3.75 Å.", "Formation energy: −2.626 eV per atom, from bcc Li (space group Im-3m), bcc Nb (space group Im-3m) and O₂ molecules.", "Magnetism: no moments survive from a start with parallel spins.", "Band gap (PBEsol): 3.50 eV, indirect, from a point near k = (0, 0, 0.43) to a point near k = (0, 0.12, 0.14). At their nearest, the two edges' k-points lie 0.22 Å⁻¹ apart. The least direct gap is 3.53 eV, at Γ. Here k is in the reciprocal axes of the conventional cell."]}, "run_times": {"this_calculation": ["PBEsol single point, 2 runs (10 atoms): 3 s (432 k-points) and 4 s (108 k-points, spin-polarised) on 4 vCPUs (AMD EPYC).", "PBEsol relaxation (10 atoms, 108 k-points, 7 steps): 24 s on 4 vCPUs (Intel Xeon).", "PBEsol single point with band energies, 2 runs (10 atoms, 108 k-points): 3 s (bands at 29 k-points) and 4 s (bands at 66 k-points) on 4 vCPUs (AMD EPYC).", "Together these used 2.5 vCPU-minutes."]}}